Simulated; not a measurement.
{"formula": "UH2Br", "space_group": "R-3m", "property": "altermagnetism and spin splitting", "method": {"name": "r²SCAN+rVV10", "program": "dft", "known_error": "Its classing of a given order agreed with a second analysis for all 137 antiferromagnets in our tests, so it is as sure as the calculated order and structure."}, "notes": ["These values belong to the calculated collinear order, which may well not be the real one, and another order would have others.", "The values leave out spin–orbit coupling.", "The remaining notes are on the crystal's structure and ground state.", "A partly filled 5f shell has several states in r²SCAN, and a calculation can end in one that is up to 0.1 eV per atom above the lowest, with another gap and another ranking of the magnetic orders.", "The moments on uranium are the spins alone, without the orbital moment, which opposes the spin and is usually as large or larger. The real moments on uranium, and their order, may be quite different, or they may vanish.", "r²SCAN puts the filled 5f levels of uranium too high and the empty ones too low, so the real gap may be much wider than r²SCAN's.", "r²SCAN+rVV10 can choose the wrong magnetic order, or give one to a crystal that really has none."], "structure": {"cell": {"a": 3.862, "c": 31.249}, "sites": [["U", "6c", 0, 0, 0.1148], ["H", "6c", 0, 0, 0.1879], ["H", "6c", 0, 0, 0.4533], ["Br", "6c", 0, 0, 0.2833]], "relaxed_in": "r²SCAN+rVV10", "starting_structure": "a calculated one from the Open Quantum Materials Database"}, "values": {"is_altermagnet": false, "largest_spin_moment_within_a_sphere_μB": 2.15}, "ground_state": {"method": "r²SCAN+rVV10", "program": "dft", "energy_above_hull_meV_per_atom": 6, "magnetic_order": "antiferromagnetic"}, "notes_on_the_results": {"notes": ["In the calculated order, spins are parallel out to 3.86 Å, and opposed in all of the U–U pairs at 3.94 Å and in all at 5.51 Å. The real crystal's pattern can be another.", "It isn't an altermagnet, since an inversion takes one spin's atoms to the other's, which makes the two spins' bands the same at every k-point. None of the orders that were searched is one."]}}